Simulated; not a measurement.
{"formula": "Ta5Ga2Ge", "space_group": "I4/mcm", "property": "relaxed structure and formation energy", "method": {"name": "r²SCAN", "program": "our DFT code", "known_error": "On alloys and other crystals with few anions or none in our tests, it missed measured formation enthalpies by 0.05 eV per atom and volumes by 1.5% on average. Its competing phases and elements may have used any of our builds. Put on one zero, their energies agreed within 0.13 meV per atom in nine of ten, but about one magnetic run in fifty ended in another state."}, "notes": ["A learned potential took the relaxation's first steps, and DFT finished it. No distortion of lower symmetry was looked for, except any that an order of spins or orbitals brings, so the crystal may be unstable against one.", "The values with spin–orbit coupling rest on a further run, with no atom moved. All the others leave it out. In our tests on six compounds, our DFT code and VASP differed by 0.01 eV per atom on average in the coupling's effect on the formation energy.", "The hull is built from a list of measured and predicted phases of these elements, in the same method. Most of those were relaxed by a learned potential and then loosely by DFT, which in a few left the potential's cell as it was.", "In our tests the cohesive energies of 22 transition metals missed by 0.4 eV per atom on average, and a compound carries its elements' errors in proportion.", "The states at the Fermi level are averaged over about 0.1 eV.", "A label such as Ta1 counts that element's sites, in the structure's order.", "The formation energy is relative to bcc Ta, α-Ga and diamond Ge."], "values": {"formation_energy_eV_per_atom": -0.34, "energy_above_hull_meV_per_atom": 43, "cohesive_energy_eV_per_atom": 6.51, "band_gap_eV": 0.0, "states_at_fermi_level_per_eV_per_atom": 0.56, "unenhanced_sommerfeld_coefficient_mJ_per_K2_per_mol_of_atoms": 1.33, "density_g_per_cm3": 14.0, "volume_Å3_per_atom": 16.56, "magnetic_order": "none", "formation_energy_with_spin_orbit_eV_per_atom": -0.352, "band_gap_with_spin_orbit_eV": 0.0, "states_at_fermi_level_with_spin_orbit_per_eV_per_atom": 0.61, "dimensions_of_bonding": 3, "is_polar": false, "nearest_neighbours_Å": {"Ge–Ge": 2.56, "Ta–Ta": 2.56, "Ta–Ga": 2.7}, "neighbours": {"Ta1": "10 Ta (2 at 2.56 and 8 at 3.20 Å) and 4 Ga at 2.71 Å", "Ta2": "4 Ga (2 at 2.70 and 2 at 2.95 Å), 2 Ge at 2.70 Å and 9 Ta at 2.93 to 3.37 Å", "Ga": "10 Ta (4 at 2.70, 2 at 2.71 and 4 at 2.95 Å)", "Ge": "2 Ge at 2.56 Å and 8 Ta at 2.70 Å"}, "shortest_distances_of_other_pairs_Å": {"Ga–Ga": 3.52}, "lowest_mixture_of_other_formulas": [{"formula": "Ta3Ga2", "space_group": "P4/mbm", "share_of_atoms": 0.5, "formation_energy_eV_per_atom": -0.364, "structure_is_from": "the Materials Project"}, {"formula": "Ta5GaGe2", "space_group": "I4/mcm", "share_of_atoms": 0.4, "formation_energy_eV_per_atom": -0.42, "structure_is_by_analogy": true}, {"formula": "Ta3Ge", "space_group": "P4_2/n", "share_of_atoms": 0.1, "formation_energy_eV_per_atom": -0.329, "structure_is_from": "the Materials Project"}], "energy_above_that_mixture_meV_per_atom": 43}, "structure": {"cell": {"a": 10.178, "c": 5.116}, "sites": [["Ta", "4b", 0, 0.5, 0.25], ["Ta", "16k", 0.0747, 0.2219, 0], ["Ga", "8h", 0.1661, 0.6661, 0], ["Ge", "4a", 0, 0, 0.25]], "relaxed_in": "r²SCAN", "before_relaxation": {"source": "a calculated one, made by putting other elements into a structure from the Materials Project or the Crystallography Open Database and relaxing it with the learned potential PET-OMat", "space_group": "I4/mcm", "cell": {"a": 10.247, "c": 5.151}, "sites": [["Ta", "4b", 0, 0.5, 0.25], ["Ta", "16k", 0.0754, 0.2231, 0], ["Ga", "8h", 0.1666, 0.6666, 0], ["Ge", "4a", 0, 0, 0.25]]}}, "notes_on_the_results": {"notes": ["Another structure of this formula, one built by analogy with a form of Nb₅Ga₂Ge, in space group I4/mcm too but with its atoms arranged differently, lies 43 meV per atom below the crystal. That structure has a formation energy of −0.384 eV per atom and 16.6 Å³ per atom, and is listed with 16 atoms in its primitive cell. On its own mesh of k-points, that structure's gap is zero in r²SCAN.", "No lower state came from starting with parallel spins."]}, "run_times": {"relaxation_and_ground_state": ["The learned potential PET-MAD, first guess at the structure, which DFT may not use (16 atoms): 8 s on 4 vCPUs (AMD EPYC).", "Our DFT code, r²SCAN single point, 5 runs (16 atoms): from 9 s (160 k-points, light settings) to 24 s (160 k-points, spin-polarised, light settings) on 4 vCPUs (Intel Xeon 6975P-C), summing to 96 s.", "Our DFT code, r²SCAN relaxation (16 atoms, 160 k-points, 5 steps): 19 s on 4 vCPUs (AMD EPYC 9R45).", "Our DFT code, r²SCAN single point with band energies (16 atoms, 160 k-points, bands at 129 k-points): 40 s on 4 vCPUs (Intel Xeon 6975P-C).", "Our DFT code, r²SCAN single point with density of states (16 atoms, 81 k-points, 648-point k-mesh for the density of states): 17 s on 4 vCPUs (AMD EPYC 9R45).", "Our DFT code, r²SCAN+SOC single point with density of states (16 atoms, 81 k-points, 648-point k-mesh for the density of states): 68 s on 4 vCPUs (Intel Xeon 6975P-C).", "Together these used 17 vCPU-minutes."]}}